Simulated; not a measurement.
{"material": "amorphous Y₅₀Ti₂₆Al₂₄ oxide", "family": "amorphous high-κ oxides", "design": {"base": "Y", "second": "Al", "second_percent": 24, "third": "Ti", "third_percent": 26, "fourth": null, "fourth_percent": 0, "nitrogen": 0}, "nominal_atomic_percent": {"Al": 9.13, "O": 61.98, "Ti": 9.89, "Y": 19.01}, "method": "One cell of this glass, which learned potentials quenched from the melt and DFT then relaxed. One cell's values scatter about the glass's. Springs kept the hot anions from pairing. So fast a quench leaves more disorder than a real glass has, and the composition may really crystallise or unmix. VASP then calculated the cells in r²SCAN+rVV10 at one k-point, without spin. A cell counts as relaxed if no force is over 0.15 eV/Å. A learned potential proposes how the ions follow a strain or a field, and directions in which it slides are pinned. That can leave one cell's modulus a fifth too high. The moduli are Voigt's averages, an upper bound. Neighbours are counted within 1.32 times the cation's usual distance to its three nearest anions, and their means are over the cations. The mean bond length averages each kind of bond's median. The formation energy is from the elements' crystals and molecules, whose runs had their own cutoff and k-meshes, with no correction. The electrons' responses are plain r²SCAN's. The spectrum is of independent electrons on a finer mesh, with the empty bands raised by HSE06's shift. Tauc's line is fitted where α is 30,000 to 200,000 per cm, and no gap is given where it ends well below the cells' lowest transitions. The index is at 633 nm, from ε∞ in a finite field, with that spectrum's dispersion.", "check_against_measurements": {"summary": "Against measurements on dense films and bulk glasses of oxides and oxynitrides, this method's mean error, and its root-mean-square error in a change, were: density 1% low and 5% (45 cases); Young's modulus 18% low and 21% (29 cases); index 1% high and 3% (34 cases); dielectric constant κ 3% low and 37% (76 cases); Tauc gap 13% low and 23% (31 cases, and 1 with no value). Over amorphous materials of all sorts, they were 1% high and 2% for 50 bond lengths, and 1% high and 13% for 53 coordination numbers. No formation energy or thermal conductivity was compared.", "properties": {"density": {"bar": "met", "least_change_taken_as_resolved": "12%"}, "Young's modulus": {"bar": "missed, with an error in a change of 21% (23% among films), against a bar of 11% and 64% for predicting no change", "least_change_taken_as_resolved": "26%"}, "refractive index": {"bar": "missed, with an error in a change of 4.1% among films, against a bar of 3.5% and 19% for predicting no change", "least_change_taken_as_resolved": "7%"}, "dielectric constant κ": {"bar": "missed, with an error in a change of 37% (45% among films), against a bar of 15% and 90% for predicting no change", "least_change_taken_as_resolved": "57%"}, "Tauc gap": {"bar": "missed, with an error in a change of 23%, against a bar of 9% and 39% for predicting no change", "least_change_taken_as_resolved": "26%"}, "mean bond length": {"bar": "missed, with an error in a change of 2.7% among films, against a bar of 2% and 22% for predicting no change", "least_change_taken_as_resolved": "4%"}, "mean coordination number": {"bar": "missed, with an error in a change of 13% (15% among films), against a bar of 10% and 69% for predicting no change", "least_change_taken_as_resolved": "17%"}}}, "atoms_in_the_cell": {"Al": 9, "O": 62, "Ti": 10, "Y": 19}, "density_g_per_cm3": 4.378, "youngs_modulus_gpa": 113.166, "mean_coordination": 5.711, "mean_bond_length_angstrom": 2.111, "formation_energy_ev_per_atom": -3.593, "static_dielectric_constant": 17.028, "refractive_index": 1.989, "tauc_gap_ev": 4.283, "bulk_modulus_gpa": 101.879, "shear_modulus_gpa": 43.033, "electronic_dielectric_constant": 3.821, "hse06_gap_between_levels_at_gamma_ev": 4.402, "failures": [], "structure_from_the_learned_potential": {"cubic_cell_side_angstrom": 10.916, "positions_angstrom": {"Al": [[6.561, 9.441, 4.565], [5.921, 7.635, 6.619], [5.89, 1.757, 4.475], [8.715, 0.69, 5.079], [9.38, 9.74, 2.886], [5.43, 3.839, 2.854], [6.133, 3.455, 8.671], [7.493, 7.345, 2.318], [5.87, 4.682, 5.997]], "O": [[0.225, 6.734, 3.782], [0.605, 9.239, 1.891], [1.865, 0.583, 6.405], [4.893, 5.677, 3.475], [4.948, 6.166, 6.363], [10.348, 9.079, 4.232], [1.465, 5.371, 1.705], [7.54, 5.291, 5.959], [1.508, 3.846, 6.403], [6.831, 10.679, 0.968], [5.47, 2.36, 9.819], [4.891, 8.691, 5.626], [8.96, 7.09, 9.164], [1.909, 6.542, 6.542], [10.259, 5.855, 6.596], [1.137, 3.185, 10.915], [8.922, 0.109, 6.775], [10.448, 1.018, 4.754], [9.836, 3.63, 2.061], [6.393, 7.762, 8.27], [3.331, 7.287, 8.816], [0.097, 1.929, 8.328], [7.378, 8.359, 5.86], [2.412, 5.218, 4.27], [1.424, 9.386, 8.785], [0.274, 7.535, 10.464], [2.488, 8.755, 0.17], [1.827, 1.77, 2.704], [9.761, 5.923, 0.973], [8.829, 8.435, 1.853], [3.884, 3.878, 1.916], [6.88, 4.842, 9.547], [4.079, 6.603, 1.043], [2.537, 2.873, 8.781], [7.304, 6.868, 0.6], [0.868, 0.311, 10.683], [5.79, 3.594, 4.635], [7.009, 4.09, 2.147], [1.232, 5.306, 8.984], [3.716, 10.369, 3.122], [10.037, 8.522, 6.984], [8.117, 10.243, 4.057], [9.558, 9.438, 10.45], [5.41, 1.962, 2.764], [8.336, 6.244, 3.432], [3.912, 10.566, 8.568], [2.775, 7.587, 2.989], [1.93, 9.041, 5.003], [3.823, 0.953, 0.723], [6.234, 8.391, 3.089], [3.96, 5.004, 9.863], [3.684, 1.682, 4.612], [9.715, 3.978, 9.385], [5.842, 0.098, 5.097], [8.823, 1.821, 10.833], [5.086, 3.831, 7.328], [9.558, 0.198, 1.836], [4.931, 8.922, 10.485], [7.595, 3.068, 7.756], [7.601, 10.851, 9.324], [7.7, 2.018, 4.677], [10.633, 4.302, 4.288]], "Ti": [[0.886, 5.24, 5.477], [1.096, 8.369, 3.425], [8.415, 0.021, 0.315], [10.741, 5.285, 2.438], [3.336, 8.975, 9.39], [0.63, 3.526, 9.237], [9.276, 7.512, 0.028], [3.643, 1.193, 2.592], [0.693, 9.459, 10.902], [3.363, 5.568, 2.58]], "Y": [[4.357, 8.74, 1.746], [0.462, 7.289, 8.15], [0.092, 1.783, 1.366], [8.897, 1.634, 8.528], [1.455, 2.219, 4.875], [3.56, 3.046, 10.769], [8.328, 4.134, 0.422], [5.582, 6.617, 10.094], [8.214, 9.112, 8.076], [8.534, 5.139, 7.964], [5.498, 0.225, 10.195], [0.138, 10.201, 6.025], [9.235, 7.24, 5.168], [3.401, 7.136, 5.089], [3.675, 10.575, 5.444], [3.161, 4.88, 7.788], [1.916, 0.77, 8.608], [2.198, 6.362, 10.754], [8.282, 4.031, 3.995]]}}, "structure_relaxed_by_dft": {"cubic_cell_side_angstrom": 10.888, "positions_angstrom": {"Al": [[6.532, 9.418, 4.556], [5.916, 7.6, 6.592], [5.851, 1.76, 4.475], [8.68, 0.688, 5.067], [9.342, 9.718, 2.874], [5.412, 3.829, 2.832], [6.112, 3.439, 8.642], [7.463, 7.314, 2.308], [5.852, 4.678, 5.97]], "O": [[0.241, 6.714, 3.796], [0.602, 9.223, 1.874], [1.854, 0.597, 6.392], [4.906, 5.666, 3.452], [4.917, 6.15, 6.335], [10.31, 9.05, 4.209], [1.457, 5.353, 1.722], [7.515, 5.312, 5.934], [1.498, 3.839, 6.408], [6.805, 10.646, 0.962], [5.445, 2.342, 9.785], [4.885, 8.674, 5.616], [8.962, 7.062, 9.139], [1.888, 6.54, 6.535], [10.231, 5.824, 6.591], [1.134, 3.186, 0.001], [8.894, 0.105, 6.759], [10.414, 1.02, 4.73], [9.799, 3.622, 2.058], [6.397, 7.717, 8.244], [3.323, 7.25, 8.793], [0.1, 1.915, 8.3], [7.363, 8.34, 5.837], [2.431, 5.2, 4.285], [1.409, 9.361, 8.782], [0.282, 7.513, 10.461], [2.491, 8.745, 0.164], [1.826, 1.755, 2.702], [9.75, 5.91, 0.969], [8.8, 8.41, 1.84], [3.87, 3.881, 1.903], [6.857, 4.817, 9.527], [4.076, 6.603, 1.038], [2.538, 2.863, 8.759], [7.291, 6.834, 0.594], [0.868, 0.334, 10.658], [5.771, 3.595, 4.61], [6.991, 4.075, 2.119], [1.234, 5.294, 8.973], [3.714, 10.331, 3.147], [10.014, 8.49, 6.953], [8.085, 10.219, 4.038], [9.538, 9.418, 10.402], [5.389, 1.949, 2.753], [8.343, 6.218, 3.395], [3.908, 10.512, 8.494], [2.757, 7.562, 2.973], [1.926, 9.032, 4.991], [3.813, 0.913, 0.717], [6.212, 8.363, 3.079], [3.945, 4.979, 9.853], [3.699, 1.69, 4.613], [9.685, 3.958, 9.352], [5.833, 0.104, 5.106], [8.797, 1.824, 10.807], [5.069, 3.825, 7.303], [9.532, 0.199, 1.829], [4.924, 8.892, 10.44], [7.571, 3.065, 7.722], [7.577, 10.828, 9.297], [7.668, 2.016, 4.661], [10.616, 4.276, 4.281]], "Ti": [[0.881, 5.232, 5.482], [1.085, 8.364, 3.412], [8.39, 0.025, 0.309], [10.708, 5.276, 2.452], [3.33, 8.938, 9.353], [0.632, 3.514, 9.207], [9.262, 7.494, 0.041], [3.637, 1.17, 2.593], [0.695, 9.448, 10.854], [3.362, 5.563, 2.595]], "Y": [[4.34, 8.741, 1.729], [0.438, 7.259, 8.147], [0.081, 1.788, 1.377], [8.875, 1.639, 8.506], [1.452, 2.231, 4.863], [3.543, 3.022, 10.748], [8.313, 4.139, 0.403], [5.561, 6.595, 10.075], [8.202, 9.087, 8.061], [8.502, 5.138, 7.94], [5.489, 0.208, 10.142], [0.137, 10.176, 6.007], [9.202, 7.206, 5.161], [3.372, 7.146, 5.079], [3.675, 10.563, 5.487], [3.153, 4.882, 7.772], [1.921, 0.768, 8.586], [2.193, 6.332, 10.749], [8.27, 4.004, 3.954]]}}, "run_times": ["melt and quench on the learned potential PET-MAD-S 1.6 (with VASP's single points, to correct its pressure), 6 runs (100 atoms): 7,088 to 8,161 s each on 4 vCPUs (AMD EPYC).", "r²SCAN+rVV10 relaxation in VASP, 6 runs (100 atoms): 409 to 1,080 s each on 16 vCPUs (AMD EPYC).", "r²SCAN response to a field in VASP, 4 runs (100 atoms): 2,130 to 3,448 s each on 16 vCPUs (AMD EPYC).", "r²SCAN+rVV10 force constants in VASP, 4 runs (100 atoms): 585 to 1,401 s each on 16 vCPUs (AMD EPYC).", "r²SCAN+rVV10 elastic constants in VASP, 6 runs (100 atoms): 921 to 1,778 s each on 16 vCPUs (AMD EPYC).", "HSE06 levels in VASP, 4 runs (100 atoms): 233 to 417 s each on 16 vCPUs (AMD EPYC, Intel Xeon).", "r²SCAN optical spectrum in VASP, 4 runs (100 atoms): 675 to 1,312 s each on 16 vCPUs (AMD EPYC, Intel Xeon)."]}